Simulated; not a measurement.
{"formula": "ZrCrGe", "space_group": "P-62m", "property": "magnetic moments under pressure", "method": {"name": "r²SCAN, from cells of slightly less and more volume with the shape and atoms relaxed, at 0 K", "program": "dft", "known_error": "In our tests of r²SCAN on three strongly magnetic metals, the net moment's fall with pressure was within 12% of the measured one in two of them, but three times too small in YFe₂, and in 29 crystals whose d ln m/d ln V was 1 or more, another meta-GGA found no magnetic order in half, and typically differed by a factor of two in the rest."}, "notes": ["r²SCAN can give V, Cr or Mn moments that are too large, or that the real metal lacks, and may then make it far too soft. In one test, on ten metals in which a third or more of the atoms were of those elements and had at least 1 μB, three bulk moduli were 24 to 43% below the measured ones, and the rest within 18%.", "The remaining notes are on the crystal's structure and ground state.", "r²SCAN puts the magnetic metals Cr, Fe and Co too low in energy beside many of their compounds, so one that has been made can seem unstable, most of all where that element is among its competing phases.", "r²SCAN can give a metal moments that are too large, or that the real one lacks, and can choose the wrong order.", "r²SCAN's large moments on Cr made several metals' volumes over 5% too large in our tests."], "structure": {"cell": {"a": 6.842, "c": 3.763}, "sites": [["Zr", "3f", 0.411, 0, 0], ["Cr", "3g", 0.7559, 0, 0.5], ["Ge", "1a", 0, 0, 0], ["Ge", "2d", "1/3", "2/3", 0.5]], "relaxed_in": "r²SCAN", "starting_structure": "a calculated one from the Alexandria database"}, "values": {"log_moment_slope_with_log_volume": 1.43, "hydrostatic_bulk_modulus_GPa": 127}, "ground_state": {"method": "r²SCAN", "program": "dft", "energy_above_hull_meV_per_atom": 59, "magnetic_order": "ferromagnetic"}, "notes_on_the_results": {"notes": ["With 2% less and more volume (steps of 0.02 in ln V), and the shape and atoms relaxed, in the same magnetic order, the pressure changes by +2.63 and −2.44 GPa, which is a bulk modulus of 127 GPa. Each 1% of volume changes a by 0.29% and c by 0.42%.", "The integral of the spin density's size, which is 1.20 μB per atom, changes by −2.94% when squeezed and by +2.77% when stretched, so d ln m/d ln V is 1.43. The net moment changes by −0.044 and +0.034 μB per formula unit.", "The remaining notes are on the crystal's structure and ground state.", "The crystal lies 59 meV per atom above another structure of this formula, one built by analogy with a form of ZrVGe, in space group I4/mmm."]}, "run_times": {"this_property": ["r²SCAN relaxation in a fixed cell, 5 runs (9 atoms, 832 k-points, spin-polarised): from 15 s to 39 s (both of those: 3 steps) on 16 vCPUs, summing to 2.2 min."]}}